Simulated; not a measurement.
{"formula": "Cs2CrBr2Cl4", "space_group": "Fmmm", "property": "magnetic ground state among collinear orders", "method": {"name": "r²SCAN+U+rVV10 (U = 1 eV on Cr)", "program": "dft", "known_error": "On oxides and halides with a U in our tests, it told rightly whether a magnet has a net moment or is an antiferromagnet in 158 of 184, missed measured ordered moments by 0.3 μB on average, and gave an order to 10 of 11 that really have none. Its competing phases and elements may have used any of our builds. Put on one zero, their energies agreed within 0.13 meV per atom in nine of ten, but about one magnetic run in fifty ended in another state."}, "notes": ["The moments are spins alone, and a site's is that within a sphere whose radius is about 0.4 of its atom's shortest bond.", "A label such as Cl1 counts that element's sites, in the structure's order.", "The polarisation is averaged over about 0.1 eV.", "Moments that are too large can reverse the polarisation's sign, as they do in iron."], "caution": "Some of these results are doubtful; see the notes after them.", "values": {"magnetic_order": "ferromagnetic", "kind_of_order_is_decided_in_this_method": false, "net_moment_μB_per_formula_unit": 2.01, "magnetisation_T": 0.088, "site_moments_μB": {"Cr": 2.59, "Br": -0.2, "Cl1": -0.12}, "spin_polarisation_at_fermi_level_percent": 83, "list_of_orders_from_another_structure_or_filling": [{"order": "parallel spins", "energy_meV_per_magnetic_atom": 0}, {"order": "spins opposed in none of the Cr–Cr pairs at 6.93 Å and all at 7.26 Å", "energy_meV_per_magnetic_atom": 1.5}, {"order": "spins opposed in all of the Cr–Cr pairs at 6.93 Å and all at 7.26 Å", "energy_meV_per_magnetic_atom": 50}, {"order": "spins opposed in all of the Cr–Cr pairs at 6.93 Å and none at 7.26 Å", "energy_meV_per_magnetic_atom": 52}]}, "structure": {"cell": {"a": 9.417, "b": 10.161, "c": 11.065}, "sites": [["Cs", "8f", 0.25, 0.25, 0.25], ["Cr", "4a", 0, 0, 0], ["Br", "8g", 0.2644, 0, 0], ["Cl", "8h", 0, 0.2302, 0], ["Cl", "8i", 0, 0, 0.2121]], "relaxed_in": "r²SCAN+U+rVV10 (U = 1 eV on Cr)", "starting_structure": "a calculated one from the Alexandria database"}, "ground_state": {"method": "r²SCAN+U+rVV10", "program": "dft", "energy_above_hull_meV_per_atom": 101}, "notes_on_the_results": {"notes": ["By their coarse meshes of k-points, the list's energies can be several meV off.", "The runs in the list of orders had another structure, spin state or filling of the orbitals than the ground state, so their energies don't measure the coupling of its spins.", "The crystal's relaxation began in space group I4/mmm with 9 atoms in the primitive cell, and didn't keep that symmetry.", "The magnetic order is undecided, since the lowest states are too close to rank with confidence. One of them has opposed spins and no net moment, and the values are for another.", "This is the lowest state found from 14 collinear starts. The list's distances and energies, per Cr, are from rougher runs with fewer k-points, on one structure close to the final one. With the two compared states relaxed and with the full k-points, the best other state lies 0.7 meV per Cr higher.", "The starting structure's symmetry leaves electrons in a partly filled degenerate level, so strains that split it were tried too, and led to this state.", "Parallel spins gain 22 meV per Cr on leaving the crystal's symmetry, under which the electrons share a degenerate level's orbitals equally. That comes from filling some of those orbitals rather than others, together with the distortion, and mostly from the filling if the atoms hardly move.", "The electrons with a U may settle in several states, and this is the lowest that a search found in this cell.", "The minority spin has a gap of 3.53 eV, with the Fermi level within 0.05 eV of its lower edge.", "The crystal comes out as a metal with its U, which suits insulators: a U favours moments, and an order of charges or orbitals that would open a gap can be missed."]}}